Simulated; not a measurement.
{"formula": "BaNiNp2S4", "space_group": "Cmcm", "property": "electric field gradients and quadrupole couplings", "method": {"name": "r²SCAN", "program": "our DFT code", "known_error": "In our tests on 74 crystals, none a known magnet or with a U, 83 quadrupole couplings lay typically 10% from the measured ones, but small ones can be far off, and in four salts with nearly degenerate d orbitals Fe's Mössbauer splittings were mostly 1.6 to 3 times too large."}, "notes": ["The gradients are for atoms at rest. Vzz is the tensor's principal value of largest size. A coupling is the size of eQVzz/h, for the isotope's tabulated quadrupole moment Q (Stone, IAEA, INDC(NDS)-0833, 2021). A site's number counts its element's sites in the structure's order.", "Spin–orbit coupling is left out, which can move the gradients at and beside Np. In our tests it moved some heavy elements' by next to nothing, and Bi's in Bi₂Se₃ by over half.", "The gradient at Ni is less sure than the known error says. In our repeats of gradients over 0.3 × 10²¹ V/m² that passed our other checks, our DFT code's and VASP's sizes differed by over a quarter at 17 of 48 sites of Ni and 12 of 44 of Ir, against 4% of all others.", "The gradients are those of the magnetic state, whose order, uneven filling of the orbitals or slight distortion can give a site a gradient or an asymmetry that the structure's symmetry forbids. Where it makes a site's atoms differ, the largest is given. An NQR line leaves out the hyperfine field of that order, which would split it.", "The remaining notes are on the crystal's structure and ground state.", "A partly filled 5f shell has several states in r²SCAN, and a calculation can end in one that is up to 0.1 eV per atom above the lowest, with another gap and another ranking of the magnetic orders. In our tests, r²SCAN's volumes for metals with moments on uranium, plutonium or americium ran from 6% too small to 15% too large.", "The ground state's moments on neptunium are the spins alone, without the orbital moments that spin–orbit coupling brings. The real moments on neptunium, and their order, may be quite different, and in many such metals they vanish.", "DFT can miss strong correlation in the 5f bands of neptunium, so the real states at the Fermi level may be quite different.", "r²SCAN can give a metal moments that are too large, or that the real one lacks, and can choose the wrong order."], "caution": "Some of these results are doubtful; see the notes after them.", "structure": {"cell": {"a": 4.015, "b": 13.592, "c": 13.648}, "sites": [["Ba", "4c", 0, 0.1011, 0.25], ["Ni", "4c", 0, 0.8366, 0.25], ["Np", "8f", 0, 0.3637, 0.0622], ["S", "4a", 0, 0, 0], ["S", "4c", 0, 0.4269, 0.25], ["S", "8f", 0, 0.268, 0.6203]], "relaxed_in": "r²SCAN", "starting_structure": "a calculated one from the Alexandria database"}, "values": {"sites": {"Ba": {"Vzz_1e21_V_per_m2": -5.22, "asymmetry": 0.99, "isotope": "137Ba", "quadrupole_coupling_size_MHz": 29.8, "highest_NQR_line_MHz": 17.1}, "Ni": {"Vzz_1e21_V_per_m2": 2.35, "asymmetry": 0.07, "isotope": "61Ni", "quadrupole_coupling_size_MHz": 9.19, "highest_NQR_line_MHz": 4.6}, "Np": {"Vzz_1e21_V_per_m2": null}, "S1": {"Vzz_1e21_V_per_m2": -0.8, "asymmetry": 0.69, "Vzz_axis": "at 45° to its shortest bond (to Np)", "isotope": "33S", "quadrupole_coupling_size_MHz": 1.35, "highest_NQR_line_MHz": 0.725}, "S2": {"Vzz_1e21_V_per_m2": -4.88, "asymmetry": 0.98, "isotope": "33S", "quadrupole_coupling_size_MHz": 8.19, "highest_NQR_line_MHz": 4.7}, "S3": {"Vzz_1e21_V_per_m2": 2.68, "asymmetry": 0.15, "Vzz_axis": "towards a neighbouring Ni", "isotope": "33S", "quadrupole_coupling_size_MHz": 4.5, "highest_NQR_line_MHz": 2.26}}}, "ground_state": {"method": "r²SCAN", "program": "our DFT code", "energy_above_hull_meV_per_atom": 34, "magnetic_order": "ferromagnetic", "kind_of_order_is_decided_in_this_method": false}, "notes_on_the_results": {"notes": ["In 10²¹ V/m², Vzz comes out as +4.58 (asymmetry 0.98) at Np. That isn't given as a value, since the f shell may be partly filled, and this calculation can't be relied on for which of its orbitals are filled.", "By Löwdin's projections, S1's p orbital along the axis of Vzz holds 1.54 electrons, and the two across it 1.56 each on average; S2's p orbital along the axis of Vzz holds 1.55 electrons, and the two across it 1.54 each on average; S3's p orbital along the axis of Vzz holds 1.53 electrons, and the two across it 1.56 each on average. These counts move charge from anions to cations, so they compare only between sites with like neighbours, and to about 0.03 electron. In our tests an imbalance of under 0.2 electron followed the gradient poorly.", "At Ba and Ni, a coarser mesh of k-points may change the gradient by up to a quarter, or by 0.04 × 10²¹ V/m² where it is small.", "Where the asymmetry is near 1, Vzz's sign and axis say little.", "The remaining notes are on the crystal's structure and ground state.", "The magnetic order is undecided, since the lowest states are too close to rank with confidence.", "Spin–orbit coupling takes the ground state's density of states at the Fermi level from 0.12 to 0.14 per eV per atom."]}, "run_times": {"this_property": ["Our DFT code, r²SCAN single point with electric field gradients, 2 runs (16 atoms, spin-polarised): 2.6 min (240 k-points) and 7.2 min (576 k-points) on 16 vCPUs (Intel Xeon).", "Our DFT code, r²SCAN single point (16 atoms, 240 k-points, spin-polarised): 60 s on 16 vCPUs (AMD EPYC).", "Together these used 2.9 vCPU-hours."]}}